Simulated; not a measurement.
{"material": "amorphous SiO₂/largely crystalline HfO₂ with an oxide layer of 50% Be and 50% Ra", "family": "dipole layers between amorphous silica and largely crystalline hafnia", "design": {"dopant": "Ra", "codopant": "Be", "share": 50}, "added_cations_1e14_per_cm2": {"Be": 3.63, "Ra": 3.63}, "method": "Learned potentials made this structure. NEP89 quenched the two films, and PET-MAD relaxed them, and then, with every mass set to 25 u, melted the middle of the stack at 5000 K, held it at 3200 K for 4.5 ps, cooled it to 1400 K in 9 ps and then to 100 K, and relaxed it. r²SCAN at 500 eV (PAW, Γ point, dipole correction) then relaxed it for up to 12 steps, towards 0.12 eV/Å. Atoms tagged 0 stayed where the potentials put them, and those tagged 2 moved as one body. The undoped stacks' and crystalline oxides' values were calculated beforehand in the DFT code, with the same PAW files. A threshold shift is the vacuum step of a blank, which is the same stack with a layer of HfO₂, less this stack's.", "check_against_measurements": "This method missed its check: for six elements, differences between mean shifts were 0.32 V off, where 0.25 was allowed and predicting no change gives 0.44. That supports a large change's direction, and not its size. The other quantities are unchecked. No measured shift was compared for Be. No measured shift was compared for Ra.", "limits": "There is no silicon channel, gate metal or fixed charge, and the layer was put at the interface by hand. The potentials have no explicit long-range electrostatics. PET-MAD's energies favour large dipoles more than r²SCAN's do, so it probably exaggerates differences between layers. The slab's free faces can set its gap. The melt's height is fixed by an assumed volume for each oxide, which the added thickness mostly repeats.", "note": "This is one small glass. Its step scatters from glass to glass by 0.6 to 1.2 V, depending on the layer, so only the mean of many is a prediction. A state's shares are as the DFT code divides it among the atoms, and another division would give other shares.", "zero_of_the_shifts": "The blank only adds HfO₂ to HfO₂, which should shift nothing, yet its vacuum step lies 0.26 ± 0.05 V from that of the stack with no layer, for an unknown cause. So the zero of these shifts is unsure by about that much, and those from the blank were mostly more negative than the measured ones.", "threshold_shift_of_all_cells_V": {"mean": -0.628, "standard_error": 0.077, "cells": 128, "mean_from_the_stack_with_no_layer": -0.363}, "r2SCAN": {"vacuum_step_hafnia_less_silica_eV": -2.45, "slab_gap_eV": 3.139, "highest_filled_state_shares": {"Si": 0.02, "O": 0.94, "Hf": 0.01, "Ra": 0.01, "Be": 0.02}, "lowest_empty_state_shares": {"Si": 0.0, "O": 0.42, "Hf": 0.57, "Ra": 0.0, "Be": 0.0}, "threshold_shift_V": 0.756, "largest_force_left_eV_per_angstrom": 0.084, "dopants": {"Be": {"effective_coordination_number": 3.31, "oxygen_bond_angstrom": 1.596, "share_of_its_oxygens_on_Si": 0.58, "share_of_its_oxygens_on_Hf": 0.5}, "Ra": {"effective_coordination_number": 6.0, "oxygen_bond_angstrom": 2.837, "share_of_its_oxygens_on_Si": 0.33, "share_of_its_oxygens_on_Hf": 0.71}}, "Si_O_Si_bridges": 43, "oxygens_on_one_Si": 10, "O_O_bonds": 0}, "structure_from_the_learned_potentials": {"cell_angstrom": [10.5, 10.5, 29.0], "elements": "Si O O O O O Si O O O O O Si Si O Si O O O Si O O O Si O Si Si Si O O Si Si O Si Si Si O O O Si Si O Si O O Si O O O O O Si O Si O O O O Si O Si O Si O O O O O O O O O O O O O O O Hf Hf O O O O O Hf Hf Hf Hf O O O O O O O Hf O Hf Hf O Hf O Hf Hf O O O O O Hf O O O O O O Hf O O O Hf O O Hf Hf O Hf O O Hf O Hf Hf O Hf O O O O O O Hf Hf O Ra Be O Be O O O Be Be Ra O O O Ra Ra", "tags": "1101111100111111100001001000011101100010000010000010101010100010111001111112221212212121112122112122222122211121121221121211111222122122111222111111111111111111", "positions_angstrom": [[9.868, 2.422, 11.608], [0.892, 5.086, 9.559], [5.498, 1.942, 7.861], [2.702, 9.091, 11.951], [0.546, 3.15, 12.42], [2.506, 6.721, 10.868], [2.456, 5.665, 9.593], [4.443, 7.226, 17.553], [8.62, 5.064, 6.762], [3.021, 6.167, 8.068], [4.232, 0.033, 13.786], [7.706, 7.923, 11.207], [6.603, 9.115, 10.942], [7.088, 3.648, 11.536], [5.43, 9.047, 11.981], [8.157, 6.526, 11.831], [7.139, 5.252, 11.772], [2.45, 4.68, 5.859], [6.457, 4.384, 8.091], [3.416, 8.642, 6.323], [3.221, 0.674, 7.501], [8.644, 5.924, 9.075], [1.993, 8.897, 7.119], [6.089, 3.212, 7.039], [1.605, 10.198, 18.03], [8.752, 9.887, 7.384], [2.376, 6.126, 6.553], [6.188, 8.374, 7.874], [5.011, 3.895, 6.036], [3.817, 1.87, 9.999], [4.129, 3.29, 10.812], [7.537, 0.931, 12.557], [9.232, 0.253, 6.084], [10.145, 6.163, 9.728], [1.328, 8.419, 14.651], [0.744, 7.982, 7.645], [3.233, 3.182, 7.854], [9.786, 8.64, 7.556], [0.527, 7.469, 9.202], [7.53, 5.58, 7.878], [8.826, 3.444, 6.663], [0.48, 1.343, 7.702], [0.002, 1.269, 6.142], [3.533, 9.895, 5.292], [3.503, 4.54, 10.021], [3.462, 3.5, 6.255], [7.404, 2.807, 6.192], [4.726, 8.61, 7.256], [8.807, 0.345, 8.703], [3.287, 2.171, 5.348], [8.177, 6.707, 13.466], [3.953, 1.818, 8.403], [2.031, 1.114, 12.546], [2.821, 0.724, 5.895], [3.638, 6.984, 13.352], [9.991, 2.781, 5.735], [8.604, 3.319, 11.05], [9.069, 2.975, 8.205], [2.572, 7.494, 12.277], [6.768, 6.92, 7.456], [9.789, 1.638, 8.762], [0.836, 6.633, 6.715], [2.837, 10.335, 12.956], [7.237, 9.408, 7.21], [6.94, 0.05, 13.747], [10.418, 1.762, 10.237], [3.448, 3.236, 12.258], [3.229, 7.18, 5.642], [1.272, 0.677, 5.381], [9.683, 6.251, 11.308], [6.876, 2.478, 12.702], [6.115, 8.778, 9.431], [3.634, 5.32, 20.074], [0.299, 5.449, 19.765], [9.023, 3.811, 18.371], [10.182, 5.278, 23.658], [2.125, 5.283, 23.698], [7.693, 3.535, 21.89], [4.32, 7.054, 15.234], [0.977, 0.028, 23.278], [1.656, 7.045, 18.09], [10.219, 3.527, 21.701], [2.126, 8.777, 23.698], [6.422, 2.248, 19.55], [4.926, 5.289, 23.639], [10.491, 0.196, 19.277], [3.557, 8.782, 22.163], [1.752, 5.38, 16.901], [3.006, 8.782, 17.661], [7.418, 0.062, 18.739], [4.928, 1.789, 23.641], [3.106, 8.296, 19.866], [10.219, 7.029, 21.702], [4.968, 7.034, 21.681], [3.269, 5.238, 15.747], [4.059, 9.25, 16.003], [8.81, 5.285, 22.186], [4.258, 10.469, 18.293], [8.809, 1.785, 22.185], [0.977, 7.03, 23.28], [7.695, 7.037, 21.89], [6.218, 0.037, 23.273], [4.926, 8.787, 23.637], [4.878, 6.97, 19.493], [0.978, 3.529, 23.28], [2.439, 0.029, 21.88], [4.966, 3.532, 21.685], [2.964, 1.289, 16.092], [8.013, 7.147, 15.963], [5.943, 8.633, 19.717], [6.219, 3.536, 23.273], [9.27, 1.795, 20.064], [3.9, 1.844, 20.06], [7.366, 5.287, 23.702], [1.3, 1.727, 19.545], [2.441, 3.532, 21.883], [10.182, 8.786, 23.657], [9.551, 6.819, 14.892], [5.877, 5.799, 15.079], [2.128, 1.779, 23.697], [1.938, 9.889, 14.357], [6.219, 7.037, 23.27], [7.11, 2.039, 16.503], [10.308, 8.66, 19.701], [5.678, 0.172, 19.674], [0.131, 3.44, 19.476], [10.3, 8.624, 15.161], [3.558, 1.782, 22.166], [7.369, 1.788, 23.708], [7.691, 0.039, 21.891], [4.984, 3.669, 19.54], [7.366, 8.788, 23.703], [3.557, 5.284, 22.165], [2.898, 1.62, 18.162], [2.438, 7.032, 21.878], [8.809, 8.788, 22.184], [4.182, 3.173, 17.825], [0.059, 5.431, 15.848], [6.156, 5.39, 19.292], [4.966, 0.035, 21.684], [10.186, 1.779, 23.654], [10.217, 0.026, 21.699], [1.186, 7.246, 19.997], [7.977, 2.015, 18.234], [1.162, 7.504, 13.284], [5.072, 3.246, 15.086], [3.517, 0.032, 15.31], [7.311, 0.117, 11.153], [6.844, 6.93, 14.617], [9.162, 1.306, 12.642], [2.17, 7.655, 15.789], [9.672, 0.907, 17.6], [5.63, 9.48, 13.432], [2.026, 2.611, 12.355], [8.343, 6.407, 18.396], [5.742, 3.436, 10.693], [1.419, 3.59, 17.784], [5.916, 8.204, 14.449], [6.919, 9.842, 16.267], [0.234, 1.642, 15.256]]}, "structure_after_r2SCAN": {"cell_angstrom": [10.5, 10.5, 29.0], "elements": "Si O O O O O Si O O O O O Si Si O Si O O O Si O O O Si O Si Si Si O O Si Si O Si Si Si O O O Si Si O Si O O Si O O O O O Si O Si O O O O Si O Si O Si O O O O O O O O O O O O O O O Hf Hf O O O O O Hf Hf Hf Hf O O O O O O O Hf O Hf Hf O Hf O Hf Hf O O O O O Hf O O O O O O Hf O O O Hf O O Hf Hf O Hf O O Hf O Hf Hf O Hf O O O O O O Hf Hf O Ra Be O Be O O O Be Be Ra O O O Ra Ra", "tags": "1101111100111111100001001000011101100010000010000010101010100010111001111112221212212121112122112122222122211121121221121211111222122122111222111111111111111111", "positions_angstrom": [[9.91, 2.267, 11.639], [0.945, 5.034, 9.478], [5.498, 1.942, 7.861], [2.707, 8.944, 12.098], [0.614, 2.939, 12.462], [2.535, 6.64, 10.873], [2.506, 5.605, 9.58], [4.825, 6.691, 17.575], [8.62, 5.064, 6.762], [3.021, 6.167, 8.068], [4.364, -0.316, 13.918], [7.811, 7.816, 11.153], [6.649, 8.97, 10.956], [7.13, 3.534, 11.54], [5.547, 8.797, 12.058], [8.249, 6.403, 11.758], [7.2, 5.156, 11.671], [2.45, 4.68, 5.859], [6.457, 4.384, 8.091], [3.416, 8.642, 6.323], [3.221, 0.674, 7.501], [8.674, 5.903, 9.056], [1.993, 8.897, 7.119], [6.089, 3.212, 7.039], [2.107, 9.655, 18.191], [8.752, 9.887, 7.384], [2.376, 6.126, 6.553], [6.188, 8.374, 7.874], [5.011, 3.895, 6.036], [3.802, 1.825, 9.992], [4.145, 3.223, 10.825], [7.568, 0.791, 12.546], [9.232, 0.253, 6.084], [10.2, 6.107, 9.671], [1.53, 8.035, 14.817], [0.744, 7.982, 7.645], [3.233, 3.182, 7.854], [9.786, 8.64, 7.556], [0.547, 7.446, 9.193], [7.53, 5.58, 7.878], [8.826, 3.444, 6.663], [0.48, 1.343, 7.702], [0.002, 1.269, 6.142], [3.533, 9.895, 5.292], [3.576, 4.501, 10.022], [3.462, 3.5, 6.255], [7.404, 2.807, 6.192], [4.726, 8.61, 7.256], [8.807, 0.345, 8.703], [3.287, 2.171, 5.348], [8.396, 6.506, 13.38], [3.953, 1.818, 8.403], [2.18, 0.98, 12.945], [2.821, 0.724, 5.895], [3.819, 6.814, 13.32], [9.991, 2.781, 5.735], [8.663, 3.204, 11.103], [9.069, 2.975, 8.205], [2.678, 7.322, 12.322], [6.768, 6.92, 7.456], [9.789, 1.638, 8.762], [0.836, 6.633, 6.715], [2.898, 10.099, 13.21], [7.237, 9.408, 7.21], [7.013, -0.106, 13.744], [10.459, 1.699, 10.226], [3.448, 3.123, 12.25], [3.229, 7.18, 5.642], [1.272, 0.677, 5.381], [9.784, 6.128, 11.255], [6.929, 2.35, 12.706], [6.115, 8.695, 9.447], [4.198, 4.774, 20.151], [0.691, 4.962, 19.867], [9.496, 3.295, 18.428], [10.792, 4.739, 23.709], [2.734, 4.745, 23.748], [8.302, 2.997, 21.94], [4.655, 6.685, 15.137], [1.586, -0.51, 23.329], [2.037, 6.534, 18.147], [10.829, 2.989, 21.751], [2.736, 8.239, 23.748], [6.957, 1.701, 19.564], [5.536, 4.751, 23.69], [11.007, -0.3, 19.322], [4.167, 8.244, 22.214], [2.103, 5.012, 16.788], [3.458, 8.256, 17.711], [7.837, -0.48, 18.57], [5.538, 1.25, 23.692], [3.606, 7.726, 19.916], [10.828, 6.491, 21.752], [5.577, 6.496, 21.731], [3.614, 4.828, 15.666], [4.368, 8.783, 16.026], [9.42, 4.747, 22.236], [4.722, 9.917, 18.342], [9.419, 1.247, 22.236], [1.587, 6.492, 23.33], [8.305, 6.499, 21.94], [6.827, -0.501, 23.323], [5.536, 8.248, 23.688], [5.377, 6.422, 19.481], [1.588, 2.991, 23.33], [3.048, -0.509, 21.93], [5.576, 2.994, 21.735], [3.388, 0.857, 16.23], [8.372, 6.497, 15.844], [6.447, 8.075, 19.757], [6.829, 2.998, 23.323], [9.792, 1.261, 20.116], [4.462, 1.288, 20.135], [7.976, 4.749, 23.753], [1.816, 1.288, 19.542], [3.051, 2.994, 21.933], [10.792, 8.247, 23.708], [9.885, 6.266, 14.706], [6.144, 5.421, 14.849], [2.738, 1.24, 23.748], [1.981, 9.55, 14.534], [6.829, 6.499, 23.32], [7.808, 1.658, 16.448], [10.736, 8.15, 19.801], [6.202, -0.401, 19.639], [0.625, 2.984, 19.47], [10.507, 8.034, 15.381], [4.168, 1.244, 22.216], [7.979, 1.25, 23.758], [8.301, -0.5, 21.942], [5.546, 3.143, 19.585], [7.976, 8.25, 23.754], [4.167, 4.746, 22.216], [3.434, 1.066, 18.26], [3.048, 6.494, 21.929], [9.419, 8.25, 22.234], [4.667, 2.653, 17.918], [0.428, 4.899, 15.682], [6.655, 4.856, 19.229], [5.575, -0.503, 21.735], [10.796, 1.241, 23.704], [10.827, -0.513, 21.749], [1.662, 6.752, 20.054], [8.492, 1.485, 18.229], [1.313, 7.171, 13.399], [5.492, 2.812, 15.223], [3.959, -0.358, 15.465], [7.29, -0.002, 11.142], [7.17, 6.556, 14.583], [9.194, 1.127, 12.61], [2.464, 7.218, 15.845], [10.201, 0.386, 17.641], [5.822, 9.206, 13.519], [2.099, 2.411, 12.426], [8.9, 5.89, 18.347], [5.766, 3.319, 10.722], [1.795, 3.268, 17.751], [6.268, 7.9, 14.497], [7.954, 9.383, 15.997], [0.708, 1.665, 15.404]]}, "run_times": ["melt and quench of 2 cells with the learned potential PET-MAD, 64 runs (160 atoms): 2,158 to 6,108 s each on 4 vCPUs (AMD EPYC, Intel Xeon).", "r²SCAN relaxation, 128 runs (160 atoms): 242 to 1,417 s each on 16 vCPUs (AMD EPYC, Intel Xeon).", "HSE06 single point, 4 runs (160 atoms): 644 to 973 s each on 16 vCPUs (AMD EPYC, Intel Xeon)."]}